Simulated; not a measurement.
{"formula": "Cu2InAlTe4", "space_group": "I-4", "property": "point defect", "of": {"defect": "Cu vacancy", "site": ["Cu", "2c", 0, 0.5, 0.25]}, "method": {"name": "r²SCAN+rVV10 supercell at one k-point, searched from several starting structures in PBEsol, corrected for its size, and set against HSE06's band edges", "program": "VASP 6.6.1, with our DFT code for the band edges and the permittivity, and pydefect 0.10.1 for the correction", "known_error": "This sort of defect wasn't checked systematically, but donors' levels deeper than 0.1 eV were 0.4 eV from measured ones on average, and anion vacancies' 0.6 eV; formation energies were 0.5 eV off for Schottky and Frenkel pairs, nearly all in halides, and a like calculation of neutral oxygen vacancies was 0.8 eV off."}, "notes": ["Charges from +1 to −1 were calculated, in a supercell of 48 atoms whose images lie 11.4 Å apart. There, at one mean-value k-point, away from Γ, VASP relaxed seven defect structures with PBEsol, and then, with r²SCAN+rVV10, the best at each charge that the defect held. A relaxation stops, often at its first step in the second functional, once it is predicted to gain under 4 meV more in the first or 8 meV in the second, and that gain is counted. One that runs out of steps may have up to 50 meV left. The size correction (after Kumagai and Oba) uses a static permittivity of 11.6 to 11.9 by axis. Of two sites it is on the one that is lowest at a charge of −1, by 0.01 eV in PBEsol. Its other charges were started only there, and on another site its levels may differ.", "The remaining notes are on the crystal's structure and ground state.", "r²SCAN+rVV10 puts Cu's and Ag's filled d levels too high, so such a compound's gap is typically 0.6 to 1.1 eV too narrow, and can close.", "With spin–orbit coupling a gap in r²SCAN+rVV10 is usually too narrow, so it needn't be nearer the real one than the gap without."], "structure": {"cell": {"a": 6.106, "c": 12.182}, "sites": [["Cu", "2a", 0, 0, 0], ["Cu", "2c", 0, 0.5, 0.25], ["In", "2b", 0, 0, 0.5], ["Al", "2d", 0, 0.5, 0.75], ["Te", "8g", 0.2286, 0.2372, 0.1303]], "relaxed_in": "r²SCAN+rVV10", "starting_structure": "a calculated one, made by putting other elements into a structure from the Materials Project or the Crystallography Open Database and relaxing it with the learned potential PET-OMat"}, "values": {"host_band_gap_eV": 1.55, "stable_charges": [0, -1], "transition_levels": [{"charges": "0/-1", "above_valence_band_eV": 0.05, "below_conduction_band_eV": 1.5, "kind": "shallow acceptor"}], "formation_energy_with_fermi_level_at_valence_band_top_eV": {"0": 0.42, "-1": 0.48}, "formation_energy_with_fermi_level_in_mid_gap_eV": -0.3, "growth_for_these_energies": {"favours_the_defect": "most", "chemical_potentials_from_elements_at_0_K_eV": {"Cu": -0.25}, "in_equilibrium_with": ["solid CuAlTe₂ from the Materials Project", "solid Al₂Te₅ from the Materials Project", "solid CuIn₅Te₈ from the Materials Project"]}, "opposite_growth": {"chemical_potentials_from_elements_at_0_K_eV": {"Cu": 0.0}, "in_equilibrium_with": ["elemental Cu"], "adds_to_formation_energy_eV": 0.25}}, "ground_state": {"method": "r²SCAN+rVV10", "program": "our DFT code", "energy_above_hull_meV_per_atom": 2, "magnetic_order": "none"}, "notes_on_the_results": {"notes": ["Aligned by the mean electrostatic potential, HSE06's valence-band top lies 0.43 eV below r²SCAN+rVV10's, and its conduction-band bottom 0.13 eV above r²SCAN+rVV10's, whose gap is 0.99 eV with the supercell's settings. These values leave out spin–orbit coupling, which narrows the ground state's gap by 0.18 eV. Unless it is said below, a deep level stays put while those edges move, so its depth changes by that edge's shift.", "The level (0/−1) is shallow: no deeper state of its hole was found by a search that began in PBEsol, and a hydrogen-like model with a calculated band mass of 0.51 free-electron masses binds it by roughly 0.051 eV.", "At a charge of −1, its 4 nearest Te (at first 2.58 Å away) move about 0.1 Å inwards.", "These energies put the crystal 2 meV per atom above its competing phases of other formulas, which is within the functional's error, so it is taken as level with them, which narrows the chemical potentials' range or fixes them.", "With the Fermi level less than 1.07 eV below the conduction-band bottom its energy is below zero, so it would form until it had pushed the Fermi level back."]}, "run_times": {"this_property": ["Our DFT code, r²SCAN single point, 2 runs (8 atoms): 8 s (4×4×4 k-mesh) and 15 s (200 k-points) on 4 vCPUs (AMD EPYC).", "Our DFT code, r²SCAN single point with band energies, 3 runs (8 atoms): from 12 s (4×4×4 k-mesh, bands at 23 k-points) to 22 s (4×4×4 k-mesh, bands at 62 k-points) on 4 vCPUs (AMD EPYC), summing to 46 s.", "Our DFT code, HSE06 single point with band energies (8 atoms, 75 k-points, bands at 2 k-points): 67 s on 16 vCPUs (AMD EPYC).", "Our DFT code, r²SCAN DFPT Γ-point phonons, permittivity and Born charges with their ground state (8 atoms, 5×5×5 k-mesh, 7×7×7 k-mesh for the density and further k-points of its own for the field's response): 89 s on 16 vCPUs (AMD EPYC).", "pydefect, finite-size charge corrections, 6 runs: 2 s each on 4 vCPUs (Intel Xeon), summing to 12 s.", "Its runs, timed or not, include those on the perfect crystal, and any on an element, but not those behind its hull of competing phases."]}}